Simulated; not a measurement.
{"formula": "K2Pd3Se4", "space_group": "Fddd", "property": "refractive index and optical absorption", "method": {"name": "r²SCAN+rVV10 by independent particles, moved to HSE06's gap, without excitons, local fields, phonons or spin–orbit coupling", "program": "dft", "known_error": "In our tests on 54 crystals with direct gaps over 1.2 eV, it missed the refractive index measured below the gap by 3% on average, while Abbe numbers were about a quarter too high, and absorption near the edge was often only half the measured."}, "notes": ["The onsets share the error of HSE06's gap. In our tests on nine compounds of Pd, Pt or Ir without moments, none an oxide, fluoride or chloride, HSE06 missed the measured gap by 0.3 eV on average, either way.", "Coordinates of k are in the reciprocal axes of the conventional cell."], "caution": "The crystal's structure or ground state is in some doubt; see the notes after the results.", "values": {"refractive_index_at_long_wavelengths": 2.89, "electronic_permittivity": 8.34, "refractive_index_at_589_nm": 3.77, "refractive_index_at_589_nm_by_polarisation": {"along a": 3.53, "along b": 3.6, "along c": 4.23}, "birefringence_at_long_wavelengths": 0.278, "birefringence_at_589_nm": 0.699, "abbe_number": null, "onset_of_direct_absorption_at_1_per_μm_eV": 1.68, "onset_above_band_gap_eV": 0.22, "onset_of_direct_absorption_at_10_per_μm_eV": 1.96, "direct_absorption_at_589_nm_per_μm": 13, "efficiency_of_an_ideal_solar_cell_0.5_μm_thick_by_direct_absorption_percent": 25.0}, "structure": {"origin_choice": 2, "cell": {"a": 6.32, "b": 10.888, "c": 25.973}, "sites": [["K", "16g", 0.125, 0.125, 0.5513], ["Pd", "8a", 0.125, 0.125, 0.125], ["Pd", "16g", 0.125, 0.125, 0.3741], ["Se", "32h", 0.1189, 0.2922, 0.0609]], "relaxed_in": "r²SCAN+rVV10", "starting_structure": "a calculated one from the Materials Project"}, "ground_state": {"method": "r²SCAN+rVV10", "program": "dft", "energy_above_hull_meV_per_atom": 0, "magnetic_order": "none"}, "notes_on_the_results": {"notes": ["Every transition is moved up by 0.61 eV, which makes the least direct gap 1.62 eV, as in HSE06. The band gap in HSE06 is 1.46 eV, and without phonons nothing is absorbed between the two.", "The transition across r²SCAN+rVV10's least direct gap, at a point near k = (0.27, 0.75, 0.09), is weak: its Kane energy 2|p|²/m is 0.03 eV, as a mean over polarisations (0.05 along a, 0.00 along b and 0.02 along c). The first transition at that point whose mean Kane energy is 1 eV or more lies 1.02 eV higher.", "Some polarisation reaches 1 per μm at 1.65 eV, and at 1.89 eV all of them do, a spread of 0.24 eV. By axis, it is first reached at 1.80 eV along a, 1.89 eV along b and 1.65 eV along c.", "Up to 9 eV, the mean ε₂, smoothed, has peaks of 7.1 at 2.2 eV, 12 at 3.1 eV and 6.3 at 5.2 eV.", "Light of 589 nm lies above the direct gap, so the index there is the real part of a complex one, which we haven't tested and which can change fast with the wavelength. The mean index doesn't rise from 656 nm to 486, where it is 3.56 and 3.54, so it has no Abbe number.", "Sunlight (AM1.5G) offers 30.5 mA/cm² above the band gap of 1.46 eV, of which a film 500 nm thick on a mirror, with no reflection at its front, absorbs 23.5 by direct transitions. With only the radiative loss of a perfect absorber with that gap, a film's efficiency would be 25.0%.", "The remaining notes are on the crystal's structure and ground state.", "An estimate puts this formula's other structure higher. It rests on a stored DFT result in the DFT code's r²SCAN, shifted by a fit to the scale of the DFT code's r²SCAN+rVV10. Only the shift depends on a structure that a learned potential relaxed.", "At its size, the gap in r²SCAN+rVV10 is typically 20 to 40% too narrow, by our tests, and can be under half the real one."]}, "run_times": {"this_property": ["HSE06 single point with band energies (18 atoms, 63 k-points, bands at 8 k-points): 80 s on 32 vCPUs (AMD EPYC).", "r²SCAN+rVV10 single point with independent-particle optics, 2 runs (18 atoms, 96 k-points): 27 s (1 k-point for the optics, 57 empty bands) and 18 min (112 empty bands) on 16 vCPUs.", "Together these used 5.6 vCPU-hours."]}}